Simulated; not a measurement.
{"title": "PH₃(g) → PH₂* + H*, at two neighbouring top atoms (bare C and bare C) on otherwise H-covered 4H-SiC(000-1)", "sort": "dissociative adsorption", "process": "epitaxy on 4H-SiC from the vapour, or its doping, pretreatment or contamination", "equation": "PH₃(g) → PH₂* + H*", "surface": "H-covered 4H-SiC(000-1): the face that ends in C. Each dangling bond bears H, except at the reacting site. The site is two neighbouring top atoms (C and C), which are bare. What it costs to uncover a site isn't counted. In the equation, * marks a group on the surface.", "molecules": ["phosphine"], "series": [{"series": "dissociative adsorption, as the reaction changes (crystal: 4H-SiC; face: (000-1); cover of the other sites: H; at two neighbouring top atoms (bare C and bare C))", "what_changes": "the reaction", "here": "PH₃(g) → PH₂* + H*"}, {"series": "dissociative adsorption, as the face changes (reaction: PH₃(g) → PH₂* + H*; crystal: 4H-SiC; cover of the other sites: H)", "what_changes": "the face", "here": "(000-1), at two neighbouring top atoms (bare C and bare C)"}], "method": {"slab": "The slab has 8 atomic layers, and was built at the bulk's r²SCAN+rVV10 lattice constants. Its lowest two layers are held, as is the underside's ending of H. The top's reconstruction and cover were chosen, and weren't tested against others. For this record DFT relaxed all but the 36 held atoms of the slab's 118 (Si₄₈C₄₈H₂₂), in a periodic cell of 10.65 by 10.65 Å at 120° (0.98 nm²) that is 27.5 Å high.", "dft": "Plane-wave PAW DFT in our DFT code, with a cutoff of 510 eV (around which the plane waves fade out), a 2×2 mesh of k-points shifted from Γ by 0.5 and 0.5 of a step, Gaussian smearing of 0.02 eV and a dipole correction. Each gas is one molecule in a box, at the same cutoff. Structures were converged on r²SCAN+rVV10's own forces, to 0.03 eV/Å unless a doubt says otherwise, by our optimiser, in which a learned potential only chooses the next point. Each energy is then a single point with a search for lower electronic states, magnetic ones included. The values in HSE06-D3(BJ), rev-vdW-DF2, RPBE and ωB97M-V are such single points on r²SCAN+rVV10's structures, and not those methods' own minima or saddles. RPBE has no dispersion term, so can put a state that dispersion binds, as it does a large adsorbed molecule, far too high.", "search": "Paths were searched with the potential PET-MAD (PET-MAD-S 1.6, learned from r²SCAN without spin), with D3(BJ) added. From 2 choices of reacting atoms it relaxed 101 poses with the bonds half made, tried to climb from 7 of them to saddles, and drove the bonds from 10 other starts, and found 14 paths, repeats included. One of the lowest paths was then tried in DFT. Each saddle has a negative curvature in DFT, and was followed down on both sides. A lower path, or another reaction altogether, may exist. Any barrier between the gas and the path's start wasn't searched for in DFT.", "zero_point_terms": "They are harmonic, from the vibrations of 11 atoms at and around the reacting bonds, with all the others held. Each is for r²SCAN+rVV10's own states, and needn't suit a method whose value is between others."}, "known_errors": ["This sort of step missed our check against measurements. Against 3 measured activation energies of hydrides' and HCl's sticking on Si(001) and Ge(001), with zero-point terms added and the lowest of our mechanisms for each, r²SCAN+rVV10 was off by 0.33 eV on average (98% of their mean size), and too low in each. On the same structures the error was 0.26 eV (77%) in HSE06-D3(BJ), 0.21 eV (62%) in rev-vdW-DF2, 0.19 eV (57%) in RPBE. An apparent activation energy of sticking is only a rough measure of the saddle's energy from the gas.", "In 94 random steps of this kind, a second search with two to four times the tries found a path more than 0.1 eV lower, or one with no barrier, in 6, where barriers averaged 1.0 eV. Six slower ones hadn't ended, and neither search can find a mechanism that wasn't among its routes.", "On our structures, mostly of non-metals, VASP's single points repeated 133 of r²SCAN+rVV10's barriers to 0.008 eV on average (1% of their mean size), and 159 reaction energies to 0.012 eV (1%). A finer k-mesh moved such values by under 0.01 eV on average (under 1%), and by 0.17 eV at most.", "Energies are electronic ones, extrapolated to no smearing, with no zero-point, thermal or entropy terms and no spin–orbit coupling. They hold for this slab and coverage, and the slab's size wasn't varied for this case."], "doubts": ["Some of these results are doubtful; see the notes after them."], "reacting_bonds": {"site_and_mechanism": "PH₂ goes to a surface C atom and H to the other", "bonds_to_form": ["P119–C6", "H120–C1"], "bonds_to_break": ["P119–H120"]}, "outcome": "One saddle was found on the path.", "values": [{"quantity": "barrier", "definition": "The energy of the saddle less that of the path's start.", "eV": {"r²SCAN+rVV10": 0.03, "HSE06-D3(BJ)": 0.02, "rev-vdW-DF2": -0.01, "RPBE": 0.0, "ωB97M-V": 0.1}, "agreement": "The slab's 4 methods with dispersion lie on both sides of zero, and span 0.11 eV.", "zero_point_term_to_add_eV": {"r²SCAN+rVV10": -0.06}}, {"quantity": "saddle's energy from the gas", "definition": "The energy of the saddle less that of the reactants apart. It's negative where the saddle lies below the gas's level.", "eV": {"r²SCAN+rVV10": -1.58, "HSE06-D3(BJ)": -1.91, "rev-vdW-DF2": -1.71, "RPBE": -0.97, "ωB97M-V": -1.83}, "agreement": "The slab's 4 methods with dispersion agree on the sign, and span 0.33 eV, or 21% of r²SCAN+rVV10's value. RPBE, without dispersion, has the same sign as r²SCAN+rVV10.", "zero_point_term_to_add_eV": {"r²SCAN+rVV10": 0.08}}, {"quantity": "reverse barrier", "definition": "The energy of the saddle less that of the path's end.", "eV": {"r²SCAN+rVV10": 2.32, "HSE06-D3(BJ)": 2.36, "rev-vdW-DF2": 2.29, "RPBE": 2.3, "ωB97M-V": 2.59}, "agreement": "The slab's 4 methods with dispersion span 0.30 eV, or 13% of r²SCAN+rVV10's value.", "zero_point_term_to_add_eV": {"r²SCAN+rVV10": -0.09}}, {"quantity": "adsorption energy", "definition": "The energy of the path's start less that of the reactants apart. It's negative where the gas binds. In that state C6–P119 formed already, though none of the step's bonds has parted. Only places near the reacting sites were searched.", "eV": {"r²SCAN+rVV10": -1.6, "HSE06-D3(BJ)": -1.92, "rev-vdW-DF2": -1.71, "RPBE": -0.97, "ωB97M-V": -1.93}, "agreement": "The slab's 4 methods with dispersion agree on the sign, and span 0.33 eV, or 21% of r²SCAN+rVV10's value. RPBE, without dispersion, has the same sign as r²SCAN+rVV10.", "zero_point_term_to_add_eV": {"r²SCAN+rVV10": 0.14}}, {"quantity": "reaction energy", "definition": "The energy of the path's end less that of the reactants apart. It's negative where the step releases energy. The product is the minimum in which this path ends, and may not be the lowest.", "eV": {"r²SCAN+rVV10": -3.9, "HSE06-D3(BJ)": -4.27, "rev-vdW-DF2": -4.0, "RPBE": -3.27, "ωB97M-V": -4.43}, "agreement": "The slab's 4 methods with dispersion agree on the sign, and span 0.53 eV, or 14% of r²SCAN+rVV10's value. RPBE, without dispersion, has the same sign as r²SCAN+rVV10.", "zero_point_term_to_add_eV": {"r²SCAN+rVV10": 0.17}}], "rate_constants": {"about": "log₁₀ of rates in s⁻¹ over one saddle at one site, by harmonic transition-state theory. Each takes its method's energies, and r²SCAN+rVV10's quantum vibrations of the atoms that the zero-point terms cover, with those under 50 cm⁻¹ raised to that. The spread is that of the methods with dispersion. It isn't the whole error, since tunnelling, other paths, anharmonic motion and the other atoms' entropy are left out. None is given where a barrier is too low for the theory, or from a molecule that the method binds by under 3kT. They haven't been checked against measurements, and aren't rates of growth or etching.", "tables": [{"of": "From the path's start over the saddle. The molecule can desorb instead, so this doesn't rank gases by how readily they react.", "rates": [{"celsius": 1100, "log10_per_second": {"r²SCAN+rVV10": null, "HSE06-D3(BJ)": null, "rev-vdW-DF2": null, "RPBE": null, "ωB97M-V": 12.3}}, {"celsius": 1350, "log10_per_second": {"r²SCAN+rVV10": null, "HSE06-D3(BJ)": null, "rev-vdW-DF2": null, "RPBE": null, "ωB97M-V": 12.3}}, {"celsius": 1600, "log10_per_second": {"r²SCAN+rVV10": null, "HSE06-D3(BJ)": null, "rev-vdW-DF2": null, "RPBE": null, "ωB97M-V": 12.3}}]}, {"of": "Backwards from the path's end over the saddle.", "rates": [{"celsius": 1100, "log10_per_second": {"r²SCAN+rVV10": 4.5, "HSE06-D3(BJ)": 4.4, "rev-vdW-DF2": 4.7, "RPBE": 4.6, "ωB97M-V": 3.5}, "spread_in_decades": 1.2}, {"celsius": 1350, "log10_per_second": {"r²SCAN+rVV10": 5.8, "HSE06-D3(BJ)": 5.7, "rev-vdW-DF2": 5.9, "RPBE": 5.9, "ωB97M-V": 5.0}, "spread_in_decades": 0.9}, {"celsius": 1600, "log10_per_second": {"r²SCAN+rVV10": 6.8, "HSE06-D3(BJ)": 6.7, "rev-vdW-DF2": 6.9, "RPBE": 6.8, "ωB97M-V": 6.0}, "spread_in_decades": 0.9}]}]}, "states": {"about": "All of these are r²SCAN+rVV10's, unless a key names another method. An atom's number is its place in the cell, and a bonded neighbour is any atom within about 1.3 times the sum of the covalent radii, which at a saddle can be a mere contact. Energies count from the surface before the step, with any arriving gas far away. An imaginary wavenumber is from DFT's curvature along a direction that the optimiser's model gave, so its size is a lower limit. Stiff vibrations are the harmonic ones above 1300 cm⁻¹, of the atoms around the reacting bonds alone. Atoms' moments are Hirshfeld's. A slab's gap and edges are those of the whole thin slab at its k-points, surface states and underside included, so they aren't the material's own. Those points omit Γ, so they can overstate even the slab's gap, and serve only to compare states. Where a molecule has no bound empty level, its LUMO is a state of its box. The dipole is the whole cell's, and is positive where its positive end is on top.", "in_order": [{"state": "the surface before the step", "is": "a minimum", "bonded_neighbours_Å": {"C1": "Si16 1.84, Si23 1.84, Si13 1.84", "C6": "Si16 1.84, Si20 1.84, Si17 1.84"}, "bader_charges_e": {"C1": -2.32, "C6": -2.32}, "moments_muB": {"cell": 2.0, "C1": 0.59, "C6": 0.59, "Si16": 0.11}, "gap_eV": {"r²SCAN+rVV10": 1.25, "HSE06-D3(BJ)": 1.88}, "band_edges_from_the_vacuum_eV": {"r²SCAN+rVV10": {"highest_filled": -4.38, "lowest_empty": -3.13}, "HSE06-D3(BJ)": {"highest_filled": -4.73, "lowest_empty": -2.85}}, "dipole_e_Å": 1.0}, {"state": "the arriving gas", "is": "a molecule of PH₃", "lengths_Å": {"P119–H120": 1.42}, "stiff_vibrations_per_cm": [2395, 2403, 2405], "bonded_neighbours_Å": {"P119": "H120 1.42, H121 1.42, H122 1.42", "H120": "P119 1.42"}, "bader_charges_e": {"P119": 1.52, "H120": -0.51}, "homo_lumo_gap_eV": {"r²SCAN+rVV10": 6.77, "HSE06-D3(BJ)": 6.92}}, {"state": "the adsorbed complex", "is": "a minimum off the path, the lowest that was found with the gas whole, which may lie at another site", "energy_eV": -0.28, "lengths_Å": {"P119–H120": 1.42, "P119–C6": 3.04, "P119–Si16": 3.78}}, {"state": "the path's start", "is": "a minimum", "energy_eV": -1.6, "lengths_Å": {"P119–C6": 1.72, "H120–C1": 2.65, "P119–H120": 1.41}, "stiff_vibrations_per_cm": [2411, 2425, 2451], "bonded_neighbours_Å": {"C1": "Si16 1.79, Si13 1.81, Si23 1.82", "C6": "P119 1.72, Si20 1.92, Si17 1.93, Si16 1.96", "P119": "H122 1.41, H120 1.41, H121 1.41, C6 1.72", "H120": "P119 1.41"}, "bader_charges_e": {"C1": -2.81, "C6": -2.67, "P119": 2.7, "H120": -0.47, "sum over the atoms from the gas": 1.17}, "gap_eV": {"r²SCAN+rVV10": 2.71, "HSE06-D3(BJ)": 2.99}, "dipole_e_Å": 1.38}, {"state": "the saddle", "is": "a saddle", "energy_eV": -1.58, "lengths_Å": {"P119–C6": 1.74, "H120–C1": 2.08, "P119–H120": 1.48}, "angles_deg": {"H120–P119–C6": 102, "P119–H120–C1": 125}, "imaginary_wavenumber_per_cm": 293, "stiff_vibrations_per_cm": [1901, 2407, 2429], "bonded_neighbours_Å": {"C1": "Si16 1.81, Si13 1.82, Si23 1.83", "C6": "P119 1.74, Si20 1.91, Si17 1.92, Si16 1.96", "P119": "H122 1.41, H121 1.41, H120 1.48, C6 1.74, Si16 2.83", "H120": "P119 1.48"}, "bader_charges_e": {"C1": -2.74, "C6": -2.67, "P119": 2.24, "H120": -0.1, "sum over the atoms from the gas": 1.08}, "gap_eV": {"r²SCAN+rVV10": 2.94, "HSE06-D3(BJ)": 3.28}, "dipole_e_Å": 1.31, "other_bonds_since_the_reactants": "Si16–P119 formed"}, {"state": "the path's end", "is": "a minimum", "energy_eV": -3.9, "lengths_Å": {"P119–C6": 1.85, "H120–C1": 1.1, "P119–H120": 3.06}, "stiff_vibrations_per_cm": [2342, 2350, 3004], "bonded_neighbours_Å": {"C1": "H120 1.10, Si16 1.87, Si23 1.87, Si13 1.87", "C6": "P119 1.85, Si20 1.89, Si17 1.89, Si16 1.89", "P119": "H122 1.42, H121 1.42, C6 1.85", "H120": "C1 1.10"}, "bader_charges_e": {"C1": -2.21, "C6": -2.63, "P119": 1.48, "H120": 0.02, "sum over the atoms from the gas": 0.44}, "gap_eV": {"r²SCAN+rVV10": 3.23, "HSE06-D3(BJ)": 3.8}, "dipole_e_Å": 0.91}]}, "structures": {"about": "Positions in Å of the reacting groups and the atoms that hold them, with the vacuum along +z. The slab is periodic in its plane, so two bonded atoms may be printed a cell apart. The minima and saddles are r²SCAN+rVV10's.", "the path's start": "C1 3.55 0.01 15.68; C6 3.55 3.07 15.65; Si13 1.84 -0.01 15.08; Si16 4.44 1.43 15.03; Si17 1.73 3.07 15.02; Si20 4.46 4.64 15.04; Si23 4.41 -1.48 15.10; P119 3.53 2.90 17.36; H120 3.17 1.59 17.76; H121 2.68 3.78 18.06; H122 4.76 3.13 18.00", "the saddle": "C1 3.55 0.02 15.67; C6 3.55 3.06 15.65; Si13 1.83 0.00 15.07; Si16 4.44 1.45 15.00; Si17 1.74 3.07 15.02; Si20 4.45 4.63 15.05; Si23 4.41 -1.49 15.10; P119 3.52 2.71 17.35; H120 3.44 1.23 17.36; H121 2.49 3.34 18.08; H122 4.66 3.15 18.05", "the path's end": "C1 3.55 0.00 15.64; C6 3.55 3.07 15.69; Si13 1.77 0.00 15.04; Si16 4.44 1.53 15.05; Si17 1.77 3.07 15.05; Si20 4.44 4.62 15.06; Si23 4.44 -1.54 15.04; P119 3.50 2.95 17.54; H120 3.54 -0.01 16.74; H121 2.89 4.19 17.86; H122 4.79 3.45 17.86"}, "notes_on_the_results": {"doubts": ["The total spin changes between the reactants apart and the path's start. The crossing between the spin states wasn't calculated, and may lie higher or slow the step.", "The program warned of the electronic state or energy of the adsorbed complex (changed order)."]}, "run_times": ["relaxations with the learned potential PET-MAD and D3(BJ) (118 atoms): 44 s on 8 vCPUs (AMD EPYC).", "r²SCAN+rVV10 relaxation in our DFT code, with the learned potential PET-MAD choosing the steps, 6 runs (118 to 122 atoms): 51 to 366 s each on 16 vCPUs (AMD EPYC, Intel Xeon).", "r²SCAN+rVV10 single point in our DFT code, with a search for lower electronic states, 9 runs (118 to 122 atoms): 99 to 259 s each on 16 vCPUs (AMD EPYC, Intel Xeon).", "search for the step's paths with the learned potential PET-MAD and D3(BJ) (122 atoms): 1,634 s on 16 vCPUs (AMD EPYC).", "r²SCAN+rVV10 relaxation of a molecule in our DFT code, with the learned potential PET-MAD choosing the steps, 2 runs (4 atoms): 12 to 22 s each on 8 vCPUs (AMD EPYC).", "r²SCAN+rVV10 single point of a molecule in our DFT code, with a search for lower electronic states (4 atoms): 16 s on 8 vCPUs (AMD EPYC).", "r²SCAN+rVV10 search for saddles and their ends in our DFT code, with the learned potential PET-MAD choosing the steps (122 atoms): 1,227 s on 16 vCPUs (AMD EPYC).", "rev-vdW-DF2 single point of a molecule in our DFT code, with a search for lower electronic states (4 atoms): 9 s on 8 vCPUs (AMD EPYC).", "RPBE single point of a molecule in our DFT code, with a search for lower electronic states (4 atoms): 6 s on 8 vCPUs (AMD EPYC).", "HSE06-D3(BJ) single point of a molecule in our DFT code, with a search for lower electronic states (4 atoms): 10 s on 8 vCPUs (AMD EPYC).", "ωB97M-V single point of a molecule in our DFT code, with a search for lower electronic states (4 atoms): 29 s on 8 vCPUs (AMD EPYC).", "rev-vdW-DF2 single point in our DFT code, with a search for lower electronic states (118 atoms): 95 s on 16 vCPUs (AMD EPYC).", "RPBE single point in our DFT code, with a search for lower electronic states (118 atoms): 70 s on 16 vCPUs (AMD EPYC).", "HSE06-D3(BJ) single point in our DFT code, with a search for lower electronic states (118 atoms): 18 s on one H100.", "ωB97M-V single point in our DFT code, with a search for lower electronic states (118 atoms): 39 s on one H200.", "rev-vdW-DF2 single points on 3 structures in our DFT code, with a search for lower electronic states (122 atoms): 202 s on 16 vCPUs (Intel Xeon 6975P-C).", "RPBE single points on 3 structures in our DFT code, with a search for lower electronic states (122 atoms): 216 s on 16 vCPUs (Intel Xeon).", "HSE06-D3(BJ) single points on 3 structures in our DFT code, with a search for lower electronic states (122 atoms): 1,165 s on 16 vCPUs (AMD EPYC).", "ωB97M-V single points on 3 structures in our DFT code, with a search for lower electronic states (122 atoms): 5,730 s on 16 vCPUs (Intel Xeon 6975P-C).", "r²SCAN+rVV10 force constants by finite differences in our DFT code, 4 runs (118 to 122 atoms): 539 to 1,562 s each on 16 vCPUs (AMD EPYC, Intel Xeon).", "r²SCAN+rVV10 force constants by finite differences in our DFT code (4 atoms): 36 s on 8 vCPUs (AMD EPYC)."]}